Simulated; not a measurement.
{"material": "amorphous Nb₀.₇Si₀.₃O₁.₄₃N₀.₆₁ on InP", "family": "amorphous insulators on silicon, germanium and other cubic channels", "design": {"channel": "InP", "host": "Nb", "guest": "Si", "share": 0.3, "nitrogen": 0.3}, "what": "one cell of amorphous Nb₀.₇Si₀.₃O₁.₄₃N₀.₆₁", "formula": "Nb24N20O50Si10", "method": "Quenched from the melt with the learned potential PET-MAD, which also gave the vibrations, and relaxed with its cell in r²SCAN (our DFT code). The gap with vibrations is from one snapshot, so its difference from the gap at rest is noisy. A gap is at Γ. It passes over one filled level for every 20 anions, and up to as many empty ones that are spread over fewer than ten atoms. The optical permittivity is from r²SCAN in VASP.", "check_against_measurements": {"summary": "This method failed its check, against internal photoemission from one group on 12 channels and photoemission from seven groups on silicon. Between channels, a change in the insulator's conduction edge over the channel's valence edge was 0.68 eV off (root mean square), where 0.5 was allowed and predicting no change gives 0.70. A change of insulator was 0.69 eV off for electrons, against 0.64, and 0.87 for holes, against 0.92. Without silica, both were about twice as far off as predicting no change. Against internal photoemission, the conduction edges of insulators other than silica lay 0.5 eV too low on silicon, on average, and 0.5 eV too high on germanium. Barriers for holes were 0.7 eV too high on average, and Al₂O₃'s and HfO₂'s on silicon 0.9 to 2.3 eV too high. Nine of the alloy channels weren't compared, SiGe among them. The channel's gap, which the barrier for electrons subtracts, is unchecked, as are the density, the permittivity and the bonds.", "properties": {}}, "caveats": ["By our own rule, a cell is partly crystallised if its cations' strongest Bragg peak is over half a perfect crystal's. Glassy ones have 0.15 to 0.4 of it, and some lie between.", "The hybrid's gaps of these glasses can miss those of real films by about 2 eV either way. Silica's is 9.9 eV against a measured 8.9 (Afanas'ev and Stesmans, 2000)."], "quench_ps": 13.8, "partly_crystallised": false, "gap_ev": {"r2scan": 2.647, "hse06": 3.481, "dielectric_dependent_pbe0": 4.066, "dielectric_dependent_pbe0_with_vibrations": 3.982}, "cations": {"Nb": {"anions_around": 5.208, "median_bond_angstrom": 1.963}, "Si": {"anions_around": 4.0, "median_bond_angstrom": 1.631}}, "largest_force_left_ev_angstrom": 0.051, "structure_from_learned_potential": {"lattice_angstrom": [[11.822, 0.0, 0.0], [0.0, 11.822, 0.0], [0.0, 0.0, 11.822]], "sites_fractional": [["O", 0.9816, 0.703, 0.7439], ["O", 0.9578, 0.5731, 0.019], ["O", 0.1433, 0.2104, 0.8743], ["O", 0.0398, 0.0589, 0.9968], ["N", 0.7751, 0.78, 0.5949], ["O", 0.3755, 0.8371, 0.5114], ["O", 0.1691, 0.6092, 0.6484], ["O", 0.5325, 0.9389, 0.3462], ["Nb", 0.3127, 0.4459, 0.648], ["O", 0.2557, 0.4534, 0.4954], ["Nb", 0.6697, 0.8588, 0.2886], ["O", 0.6181, 0.9368, 0.1362], ["N", 0.1275, 0.9878, 0.7872], ["Si", 0.2419, 0.5337, 0.3853], ["Si", 0.7061, 0.2826, 0.8773], ["O", 0.5316, 0.7702, 0.7489], ["Nb", 0.3253, 0.1283, 0.629], ["O", 0.0575, 0.2812, 0.3443], ["N", 0.1117, 0.8084, 0.5834], ["O", 0.3217, 0.2864, 0.6139], ["Nb", 0.1362, 0.3705, 0.8852], ["Nb", 0.0597, 0.9577, 0.6254], ["Nb", 0.1438, 0.7865, 0.0804], ["O", 0.8052, 0.0349, 0.0823], ["N", 0.2453, 0.4286, 0.7896], ["N", 0.7323, 0.1438, 0.9003], ["Nb", 0.5763, 0.5611, 0.0535], ["O", 0.5846, 0.3193, 0.9318], ["O", 0.186, 0.0698, 0.585], ["N", 0.9644, 0.0139, 0.5004], ["Nb", 0.2831, 0.5036, 0.1101], ["O", 0.7783, 0.5869, 0.4565], ["O", 0.9565, 0.1309, 0.8015], ["N", 0.7728, 0.9301, 0.3811], ["Si", 0.4607, 0.4339, 0.2741], ["N", 0.9101, 0.9218, 0.704], ["Nb", 0.7974, 0.9414, 0.5403], ["N", 0.6137, 0.6044, 0.5931], ["O", 0.355, 0.1515, 0.7879], ["Nb", 0.6454, 0.047, 0.0295], ["N", 0.7704, 0.1032, 0.6301], ["N", 0.9983, 0.4308, 0.8346], ["O", 0.5989, 0.1711, 0.1026], ["Si", 0.0209, 0.4104, 0.3209], ["Nb", 0.9347, 0.1185, 0.1045], ["Nb", 0.577, 0.4505, 0.5388], ["Nb", 0.4785, 0.9614, 0.493], ["N", 0.7538, 0.3153, 0.7426], ["O", 0.9615, 0.2413, 0.562], ["O", 0.7888, 0.601, 0.774], ["Si", 0.8899, 0.5265, 0.5052], ["O", 0.4121, 0.1072, 0.4892], ["Nb", 0.8074, 0.2613, 0.5889], ["Si", 0.392, 0.0826, 0.9007], ["N", 0.4836, 0.4411, 0.6672], ["N", 0.3823, 0.1807, 0.0057], ["O", 0.6854, 0.3412, 0.5132], ["O", 0.9799, 0.6233, 0.5323], ["O", 0.8672, 0.4464, 0.615], ["O", 0.7141, 0.9285, 0.8037], ["O", 0.3714, 0.6215, 0.6651], ["O", 0.9876, 0.7748, 0.1156], ["Nb", 0.5211, 0.6092, 0.733], ["Nb", 0.8504, 0.4566, 0.7811], ["O", 0.7632, 0.7736, 0.1852], ["N", 0.4185, 0.4618, 0.0428], ["O", 0.2811, 0.8208, 0.7341], ["O", 0.951, 0.435, 0.2055], ["O", 0.3176, 0.9673, 0.9111], ["Nb", 0.839, 0.7772, 0.764], ["Si", 0.0546, 0.6804, 0.6304], ["O", 0.9731, 0.094, 0.2544], ["O", 0.1653, 0.8095, 0.9239], ["O", 0.5254, 0.028, 0.8961], ["O", 0.1684, 0.4128, 0.0414], ["O", 0.7892, 0.3859, 0.9322], ["O", 0.1191, 0.5065, 0.3264], ["Si", 0.072, 0.0932, 0.8655], ["O", 0.4919, 0.4396, 0.4087], ["N", 0.8175, 0.7729, 0.9268], ["Nb", 0.8471, 0.7068, 0.0635], ["N", 0.6191, 0.9462, 0.5789], ["Si", 0.2265, 0.8959, 0.8361], ["O", 0.2377, 0.6535, 0.0966], ["O", 0.538, 0.6973, 0.0817], ["O", 0.8152, 0.193, 0.4162], ["O", 0.9272, 0.4359, 0.4154], ["O", 0.1989, 0.8944, 0.1589], ["Nb", 0.4774, 0.2865, 0.0572], ["Nb", 0.9619, 0.1571, 0.4118], ["Si", 0.701, 0.6886, 0.5101], ["Nb", 0.8751, 0.4521, 0.066], ["O", 0.5635, 0.4957, 0.2073], ["Nb", 0.8124, 0.0614, 0.7789], ["O", 0.2573, 0.6595, 0.4392], ["O", 0.9094, 0.2665, 0.0745], ["N", 0.7514, 0.5544, 0.0815], ["O", 0.5612, 0.5669, 0.8787], ["O", 0.6367, 0.7396, 0.3993], ["Nb", 0.2718, 0.7409, 0.5877], ["O", 0.4482, 0.308, 0.2197], ["Nb", 0.5552, 0.9288, 0.7319], ["N", 0.3295, 0.4983, 0.2713], ["N", 0.4256, 0.9897, 0.6717]]}, "structure_after_r2scan": {"lattice_angstrom": [[12.326, 0.13, -0.283], [0.13, 11.911, -0.082], [-0.283, -0.082, 10.974]], "sites_fractional": [["O", 0.9929, 0.7238, 0.7569], ["O", 0.9055, 0.5415, 0.9733], ["O", 0.1348, 0.2207, 0.8675], ["O", 0.0467, 0.0919, 0.0211], ["N", 0.7686, 0.789, 0.5936], ["O", 0.3747, 0.8192, 0.5038], ["O", 0.1735, 0.6317, 0.6732], ["O", 0.5192, 0.9142, 0.3122], ["Nb", 0.3578, 0.4063, 0.6408], ["O", 0.258, 0.4489, 0.5141], ["Nb", 0.6568, 0.8367, 0.2643], ["O", 0.6319, 0.9281, 0.1052], ["N", 0.1126, 0.9974, 0.7989], ["Si", 0.2457, 0.525, 0.3943], ["Si", 0.6935, 0.3049, 0.8583], ["O", 0.5357, 0.7838, 0.7443], ["Nb", 0.3129, 0.1087, 0.6015], ["O", 0.0524, 0.274, 0.3386], ["N", 0.1051, 0.8141, 0.5759], ["O", 0.3686, 0.2556, 0.588], ["Nb", 0.1522, 0.3766, 0.8655], ["Nb", 0.0535, 0.9589, 0.6222], ["Nb", 0.1449, 0.7728, 0.1026], ["O", 0.812, 0.0277, 0.0286], ["N", 0.2716, 0.4041, 0.7716], ["N", 0.7069, 0.1664, 0.8723], ["Nb", 0.5823, 0.5665, 0.0975], ["O", 0.6015, 0.3526, 0.9487], ["O", 0.164, 0.0657, 0.5673], ["N", 0.9448, 0.0078, 0.4984], ["Nb", 0.3018, 0.5072, 0.1167], ["O", 0.786, 0.5935, 0.4579], ["O", 0.9398, 0.1455, 0.8242], ["N", 0.7505, 0.9266, 0.3635], ["Si", 0.4704, 0.426, 0.3153], ["N", 0.8988, 0.9321, 0.7176], ["Nb", 0.7811, 0.9463, 0.5286], ["N", 0.6238, 0.6037, 0.6082], ["O", 0.3215, 0.138, 0.7743], ["Nb", 0.6473, 0.0403, 0.9959], ["N", 0.7664, 0.1162, 0.6207], ["N", 0.0221, 0.4405, 0.7993], ["O", 0.6013, 0.1609, 0.0875], ["Si", 0.0325, 0.4048, 0.3061], ["Nb", 0.9165, 0.1182, 0.1025], ["Nb", 0.6117, 0.4428, 0.5849], ["Nb", 0.4615, 0.9417, 0.4633], ["N", 0.7183, 0.3516, 0.7119], ["O", 0.956, 0.2388, 0.5671], ["O", 0.8204, 0.6065, 0.7526], ["Si", 0.897, 0.5285, 0.4966], ["O", 0.3684, 0.067, 0.4408], ["Nb", 0.8016, 0.2693, 0.5653], ["Si", 0.38, 0.0932, 0.9004], ["N", 0.5067, 0.4494, 0.7068], ["N", 0.3933, 0.205, 0.9973], ["O", 0.6946, 0.3489, 0.4716], ["O", 0.9872, 0.6161, 0.5422], ["O", 0.8722, 0.4369, 0.6005], ["O", 0.6936, 0.9555, 0.8229], ["O", 0.3768, 0.6311, 0.6774], ["O", 0.9978, 0.7253, 0.1091], ["Nb", 0.521, 0.6222, 0.7489], ["Nb", 0.8714, 0.4662, 0.7832], ["O", 0.7753, 0.7583, 0.1877], ["N", 0.4363, 0.4705, 0.0596], ["O", 0.2744, 0.8428, 0.743], ["O", 0.9876, 0.4258, 0.1666], ["O", 0.3071, 0.987, 0.9359], ["Nb", 0.8493, 0.7842, 0.7616], ["Si", 0.0592, 0.6917, 0.6372], ["O", 0.9545, 0.0703, 0.2533], ["O", 0.1688, 0.8257, 0.9463], ["O", 0.5057, 0.0369, 0.8848], ["O", 0.1905, 0.4264, 0.0283], ["O", 0.8086, 0.3674, 0.9126], ["O", 0.1334, 0.4899, 0.3207], ["Si", 0.0624, 0.1098, 0.875], ["O", 0.4883, 0.4206, 0.4638], ["N", 0.8089, 0.7685, 0.9286], ["Nb", 0.8514, 0.6873, 0.0614], ["N", 0.6073, 0.9541, 0.5602], ["Si", 0.219, 0.9136, 0.8534], ["O", 0.2591, 0.6589, 0.115], ["O", 0.5619, 0.7059, 0.146], ["O", 0.8231, 0.1952, 0.3958], ["O", 0.9335, 0.4544, 0.3835], ["O", 0.1684, 0.8755, 0.2096], ["Nb", 0.4968, 0.2909, 0.0672], ["Nb", 0.9643, 0.1527, 0.4166], ["Si", 0.7002, 0.6844, 0.5133], ["Nb", 0.8523, 0.4284, 0.077], ["O", 0.5651, 0.499, 0.2573], ["Nb", 0.8051, 0.0722, 0.7813], ["O", 0.2472, 0.6533, 0.4429], ["O", 0.8536, 0.2612, 0.1125], ["N", 0.7446, 0.5359, 0.1152], ["O", 0.5642, 0.6002, 0.9109], ["O", 0.6301, 0.7314, 0.3966], ["Nb", 0.2715, 0.7385, 0.5993], ["O", 0.4716, 0.306, 0.2404], ["Nb", 0.5515, 0.9385, 0.7205], ["N", 0.3417, 0.4863, 0.2915], ["N", 0.4184, 0.9916, 0.652]]}, "run_times": ["r²SCAN and HSE06 on the channel's crystal in our DFT code (8 atoms): 28 s on 16 vCPUs (AMD EPYC).", "melt, quench and vibrations of the glass with PET-MAD, 6 runs (104 atoms): 1,892 to 3,090 s each on 4 vCPUs (AMD EPYC).", "r²SCAN relaxation of the glass in our DFT code, 6 runs (104 atoms): 329 to 1,751 s each on 16 vCPUs (AMD EPYC, Intel Xeon).", "levels of the glass in our DFT code, once with HSE06 and twice with dielectric-dependent PBE0, 6 runs (104 atoms): 271 to 624 s each on 16 vCPUs (Intel Xeon).", "melt and quench of the insulator on the channel with PET-MAD, 10 runs (251 atoms): 1,198 to 1,576 s each on 16 vCPUs (AMD EPYC).", "r²SCAN relaxation of the stack in our DFT code, 10 runs (251 atoms): 214 to 502 s each on 16 vCPUs (AMD EPYC, Intel Xeon)."]}